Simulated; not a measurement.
{"material": "an amorphous solid of 77.6% SiO₂, 22.4% Na₂O by moles", "nominal_atomic_percent": {"Na": 14.93, "O": 59.2, "Si": 25.87}, "how_its_cells_were_made": "The learned potential PET-MAD-S 1.6 cooled 6 melts of about 100 atoms (starting temperature 3800 to 4200 K) at 83 to 93 K/ps, with its pressure corrected to DFT's, to 45% of their starting temperature, and then to 300 K in a few ps. VASP, in r²SCAN+rVV10 without spin, then relaxed each glass's atoms and volume at 0 K. Springs kept the hot anions from pairing. So fast a quench leaves more disorder than a real glass has, and the composition may really crystallise or unmix.", "cell": "Number 3 of 6. One cell's values scatter about the glass's.", "atoms_in_the_cell": {"Na": 14, "O": 59, "Si": 26}, "structure": {"method": "A learned potential's quench, last relaxed in r²SCAN+rVV10 by our DFT code.", "cubic_cell_side_angstrom": 11.222, "positions_angstrom": {"Na": [[0.53, 6.32, 4.34], [4.06, 5.66, 3.83], [10.33, 6.05, 0.89], [6.64, 6.24, 2.52], [0.06, 3.15, 4.44], [9.87, 6.76, 6.68], [1.58, 8.29, 6.41], [8.21, 3.77, 3.23], [10.78, 0.78, 1.92], [8.41, 9.39, 6.3], [6.42, 4.89, 7.22], [2.3, 7.19, 0.42], [10.61, 8.11, 9.32], [5.56, 3.09, 4.96]], "O": [[6.01, 4.06, 2.71], [8.92, 4.77, 7.52], [1.2, 9.92, 4.52], [5.24, 2.65, 0.47], [10.41, 8.45, 5.34], [11.12, 1.53, 10.61], [1.01, 5.99, 2.19], [6.94, 4.14, 10.21], [5.68, 9.92, 2.49], [2.04, 5.65, 9.83], [0.21, 7.94, 0.13], [8.74, 0.45, 10.31], [2.98, 0.16, 5.82], [0.08, 4.37, 8.67], [7.89, 9.14, 10.42], [4.4, 4.38, 9.88], [1.67, 3.5, 2.92], [3.57, 10.15, 0.46], [6.1, 8.46, 8.3], [7.63, 10.92, 1.24], [5.19, 0.26, 7.19], [9.96, 10.02, 0.71], [10.11, 2.71, 6.47], [1.23, 10.07, 1.49], [10.12, 10.66, 3.7], [9.41, 1.88, 3.55], [0.47, 0.6, 6.19], [10.91, 8.46, 2.72], [2.89, 4.71, 0.83], [0.59, 6.89, 7.93], [4.12, 6.71, 7.73], [9.25, 2.84, 9.32], [1.46, 1.39, 3.99], [8.67, 8.08, 8.14], [3.86, 8.66, 9.64], [2.61, 6.56, 5.43], [4.94, 9.89, 4.92], [6.14, 1.41, 2.54], [8.06, 5.63, 1.03], [2.31, 4.83, 7.39], [7.58, 11.04, 3.91], [2.19, 2.97, 10.17], [5.51, 2.14, 9.09], [5.37, 7.51, 3.69], [5.6, 10.77, 9.86], [7.62, 3.58, 5.59], [3.43, 0.18, 9.22], [9.28, 5.37, 10.02], [7.06, 6.72, 9.93], [3.33, 8.98, 2.8], [1.68, 1.66, 1.22], [0.41, 3.86, 0.65], [9.94, 4.91, 5.05], [3.9, 2.64, 2.81], [3.79, 9.23, 7.14], [10.23, 0.67, 8.24], [9.07, 0.39, 5.88], [3.14, 0.34, 2.66], [4.57, 4.78, 5.96]], "Si": [[2.8, 10.22, 1.89], [3.41, 5.71, 6.52], [9.83, 1.39, 9.63], [6.71, 11.13, 2.54], [7.78, 5.48, 10.72], [4.83, 8.97, 3.53], [9.01, 0.52, 4.23], [9.72, 4.33, 8.86], [1.56, 0.19, 5.07], [4.5, 8.18, 8.19], [8.51, 10.37, 0.03], [2.9, 4.42, 10.44], [10.92, 9.31, 4.12], [4.07, 10.19, 10.18], [5.56, 3.3, 10.26], [1.22, 5.52, 8.38], [5.35, 2.77, 2.1], [4.26, 10.5, 6.24], [1.49, 4.57, 1.74], [2.43, 1.9, 2.71], [4.97, 0.65, 8.78], [7.47, 8.11, 9.17], [11.19, 9.04, 1.21], [9.08, 3.98, 6.02], [10.27, 1.14, 6.7], [1.04, 2.49, 11.21]]}}, "density": {"method": "The volume that VASP's r²SCAN+rVV10 gave after the learned potential's quench.", "known_error": "It was 4% from the measured density (root mean square) in 45 oxide glasses and dense films.", "g_per_cm3": 2.35}, "thermal_conductivity": {"method": "Calculated by the harmonic theory of Allen and Feldman, in r²SCAN+rVV10 without spin, by our plane-wave PAW DFT code. That relaxed the cell's atoms again at its volume, to 0.003 eV/Å, and found its force constants by perturbation theory, at 500 eV and Γ. They were interpolated to 4×4×4 wavevectors, with the long-ranged forces of the Born charges. A mode's diffusivity sums its couplings to the others by the heat flux, and we gave that sum's delta function a Gaussian's standard deviation of 1.3 meV, which is four spacings of the lower half of the modes. The modes have Bose–Einstein statistics, and the structure is frozen at every temperature. Anharmonicity, the long free paths of sound waves, any electrons' heat and a film's interfaces are left out.", "known_error": "It usually reads low, and it failed its check on films. For about 55 bulk oxide glasses at room temperature, it gave a median 0.8 of the measured value, and 0.65 to 1.1 for eight in ten. About a quarter of those were measured as diffusivities, which we multiplied by our own heat capacities. For 19 oxide and nitride films the median was 0.8 too, but that range was 0.5 to 1.6, and it predicted the changes between one laboratory's films no better than assuming none. In–Zn and In–Ga–Zn oxides read 0.45 to 0.75, and no oxide of Hf or Zr could be checked. Other temperatures are nearly unchecked, and the cold values can be much lower still, as Si₃N₄'s was at 100 K.", "at_300_k_w_per_m_k": 0.849, "along_x_y_and_z_at_300_k_w_per_m_k": [0.864, 0.737, 0.946], "by_temperature_w_per_m_k": {"100 K": 0.457, "150 K": 0.615, "200 K": 0.72, "250 K": 0.794, "300 K": 0.849, "400 K": 0.923, "500 K": 0.97, "600 K": 1.0}}, "dielectric_response": {"method": "Perturbation theory in r²SCAN+rVV10 by our DFT code, on a shifted 2×2×2 mesh, with the ions' part from the harmonic modes at Γ. One soft mode can dominate that part in a cell.", "known_error": "These weren't themselves checked against measurements. In 356 oxide cells both constants were a median 2% above those of a method in VASP, whose static constant erred by about 25% against measured oxides. That one was 1.6 to 1.8 times too high for five of nine films with much La or Zr, and only 0.4 to 0.6 of the four highest measured constants, those of Nb₂O₅, SrTa₂O₆, LaLuO₃ and a bismuth borate.", "electronic_dielectric_constant": 2.21, "static_dielectric_constant": 5.34, "mean_born_charges_e": {"Na": 1.06, "O": -1.6, "Si": 3.07}}, "run_times": ["r²SCAN+rVV10 relaxation, perturbation theory with a field and Allen–Feldman sums in our DFT code (99 atoms): 449 s on 16 vCPUs (AMD EPYC)."]}